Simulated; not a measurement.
{"formula": "As", "space_group": "R-3m", "property": "the elastic constants, and the bulk, shear and Young's moduli", "method": {"name": "small strains, starting from the crystal as relaxed in AM05", "program": "VASP 6.6.1", "run_in": "AM05", "as_run": ["VASP strained the relaxed crystal, in AM05."], "by_quantity": ["bulk modulus: AM05, Hill's mean"], "in_general": "The cell is strained slightly along each independent direction, its atoms are relaxed, and the elastic constants are read from the stresses, in the ground state's own method and magnetic order. The moduli are Hill's means for a dense polycrystal at 0 K. They say how a perfect crystal gives at first, and nothing of when it yields or breaks. Our DFT code, VASP or ABINIT gives the forces and stresses, and our own scripts fit the constants to them. Outside our DFT code they also relax the atoms, and they correct VASP's stress for its cutoff."}, "notes": ["VASP strained the relaxed crystal, in AM05."], "caution": "Some of these results are doubtful; see the notes after them.", "values": {"bulk_modulus_in_GPa": 52, "shear_modulus_in_GPa": 39, "Young's_modulus_in_GPa": 94}, "structure": {"cell": {"a": 3.777, "c": 10.165}, "sites": [["As", "6c", 0, 0, 0.2296]], "relaxed_in": "AM05", "starting_structure": "a measured one from the Crystallography Open Database"}, "notes_on_the_results": {"notes": ["Elastic constants in GPa (atoms relaxed under strains of about 2%, x along a and y in the plane of a and b): C₁₁ = 145, C₁₂ = 42.3, C₁₃ = 27.2, C₃₃ = 51.1, C₄₄ = 49.7, C₁₄ = −27.9.", "A polycrystal, by Hill's mean: bulk modulus 52.1 GPa, shear modulus 39.0 GPa, Young's modulus 93.7 GPa, Poisson's ratio 0.20. The crystal is so anisotropic that the mean is only a rough guide, since Reuss's and Voigt's bounds put the shear modulus between 31.6 and 46.4 GPa."]}, "run_times": {"this_calculation": ["The learned potential PET-OMat, finite-difference Hessian to precondition DFT's relaxation, 4 runs (2 atoms): 8 to 9 s each on 4 vCPUs (AMD EPYC), summing to 34 s.", "VASP, AM05 relaxation in a fixed cell for the elastic constants, 4 runs (2 atoms, 22×22×22 k-mesh): from 6.1 min to 8.6 min (both of those: 3 steps) on 16 vCPUs, summing to 30 min.", "Together these used 8.1 vCPU-hours."]}}